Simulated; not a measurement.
{"formula": "HBr", "space_group": "Cmc2_1", "property": "spin–orbit splittings at the band edges", "method": {"name": "r²SCAN with spin–orbit coupling", "program": "dft", "known_error": "In our tests on 11 semiconductors with no atom heavier than tellurium, r²SCAN's split-off energies were typically 5% under the measured ones (in Carrier and Wei, arXiv:cond-mat/0403409), while its gaps are usually too narrow, and its spin splittings have had only one test against measurement (Sakano et al., arXiv:1205.3005)."}, "notes": ["The bands, and so the gap, were made self-consistent with spin–orbit coupling, with no atom moved.", "The remaining notes are on the crystal's structure and ground state.", "In a crystal of molecules, the gap in r²SCAN+rVV10 was typically 35 to 45% narrower than by G₀W₀ in our tests."], "caution": "Some of these results are doubtful; see the notes after them.", "values": {"r²SCAN_gap_without_the_coupling_eV": 5.24, "r²SCAN_gap_with_the_coupling_eV": 5.17, "valence_top_at": "Γ", "conduction_bottom_at": "Γ", "valence_spin_splitting_meV": 0, "valence_spin_splitting_coefficient_α_eV_Å": "under 0.05", "conduction_spin_splitting_meV": 0, "conduction_spin_splitting_coefficient_α_eV_Å": 0.14}, "structure": {"cell": {"a": 6.11, "b": 5.225, "c": 5.385}, "sites": [["H", "4a", 0, 0.0599, 0], ["Br", "4a", 0, 0.2573, 0.1896]], "relaxed_in": "r²SCAN+rVV10", "starting_structure": "a measured one, of the deuterated compound, from the Crystallography Open Database"}, "ground_state": {"method": "r²SCAN+rVV10", "program": "dft", "energy_above_hull_meV_per_atom": 0, "magnetic_order": "none"}, "notes_on_the_results": {"notes": ["Without the coupling, the valence edge at Γ has three levels within 554 meV. With it, the second pair of levels there lies 428 meV lower than the first, and the third 671 meV lower. The closest fit to one threefold level has a split-off energy of 286 meV. That doesn't count as a value, since levels so far apart may be unrelated, and fit by chance.", "Without the coupling, the conduction edge isn't a threefold level that lies clear of the other bands, so it gets no split-off energy.", "Spins at the valence edge: the band's two branches lie within 1 meV of each other. Near Γ they have no splitting that is linear in k, or one with a coefficient under 0.05 eV Å. The fit gives about 0.036, which is too small to be resolved here.", "Spins at the conduction edge: the band's two branches lie within 1 meV of each other. Near Γ they part by 2αk, with a linear coefficient α of 0.14 eV Å along [0 1 0], 0.07 along [1 0 0], and next to nothing at right angles to both. The spins circle round the point at right angles to k, in Rashba's pattern. Their component along any one axis makes up at most 79% of their squared length, with each direction of k weighted by its splitting squared. Rashba's pattern makes up 91% of the spins' squared length, with the same weights.", "The remaining notes are on the crystal's structure and ground state.", "Its volume ends 8% smaller than in the measured structure from which it began. The calculation leaves out thermal and zero-point expansion."]}, "run_times": {"this_property": ["r²SCAN single point, 2 runs (4 atoms): 5 s (108 k-points) and 8 s (432 k-points) on 4 vCPUs (AMD EPYC).", "r²SCAN single point with band energies, 2 runs (4 atoms, 108 k-points): 5 s (bands at 8 k-points) and 7 s (bands at 123 k-points) on 4 vCPUs (AMD EPYC).", "r²SCAN+SOC single point with band energies (4 atoms, 108 k-points, with a search for the band edges over many further k-points): 7 s on 16 vCPUs (AMD EPYC).", "Together these used 3.5 vCPU-minutes."]}}